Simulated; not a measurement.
{"formula": "Ca3Sn2S7", "space_group": "P6_3", "property": "electric field gradients and quadrupole couplings", "method": {"name": "r²SCAN+rVV10", "program": "dft", "known_error": "In our tests on 74 crystals, 83 quadrupole couplings of various elements lay typically 10% from the measured ones, and within 25% four times in five, though small ones can be far off."}, "notes": ["The gradients are for atoms at rest. Vzz is the tensor's principal value of largest size. A coupling is the size of eQVzz/h, for the isotope's tabulated quadrupole moment Q (Stone, IAEA, INDC(NDS)-0833, 2021). A site's number counts its element's sites in the structure's order.", "Spin–orbit coupling is left out, which can move the gradients at and beside Sn. In our tests it moved some heavy elements' by next to nothing, and Bi's in Bi₂Se₃ by over half.", "The remaining notes are on the crystal's structure and ground state.", "The gap in r²SCAN+rVV10 is typically 20 to 30% too narrow, by our tests."], "caution": "Some of these results are doubtful; see the notes after them.", "structure": {"cell": {"a": 10.52, "c": 6.448}, "sites": [["Ca", "6c", 0.1237, 0.4113, 0], ["Sn", "2a", 0, 0, 0.0167], ["Sn", "2b", "1/3", "2/3", 0.5844], ["S", "2b", "1/3", "2/3", 0.2179], ["S", "6c", 0.057, 0.8449, 0.2652], ["S", "6c", 0.1099, 0.6243, 0.7484]], "relaxed_in": "r²SCAN+rVV10", "starting_structure": "a calculated one from the Open Quantum Materials Database"}, "values": {"sites": {"Ca": {"Vzz_1e21_V_per_m2": 0.75, "asymmetry": 0.97, "isotope": "43Ca", "quadrupole_coupling_size_MHz": 0.736, "highest_NQR_line_MHz": 0.142}, "Sn1": {"Vzz_1e21_V_per_m2": -1.88, "asymmetry": 0.0}, "Sn2": {"Vzz_1e21_V_per_m2": -4.05, "asymmetry": 0.0}, "S1": {"Vzz_1e21_V_per_m2": 15.0, "asymmetry": 0.0, "Vzz_axis": "along c (towards a neighbouring Sn)", "isotope": "33S", "quadrupole_coupling_size_MHz": 25.1, "highest_NQR_line_MHz": 12.6}, "S2": {"Vzz_1e21_V_per_m2": -11.5, "asymmetry": 0.27, "Vzz_axis": "at right angles to c", "isotope": "33S", "quadrupole_coupling_size_MHz": 19.3, "highest_NQR_line_MHz": 9.78}, "S3": {"Vzz_1e21_V_per_m2": 13.2, "asymmetry": 0.07, "Vzz_axis": "towards a neighbouring Sn", "isotope": "33S", "quadrupole_coupling_size_MHz": 22.2, "highest_NQR_line_MHz": 11.1}}}, "ground_state": {"method": "r²SCAN+rVV10", "program": "dft", "energy_above_hull_meV_per_atom": 58, "magnetic_order": "none"}, "notes_on_the_results": {"notes": ["By Löwdin's projections, S1's p orbital along the axis of Vzz holds 1.34 electrons, and the two across it 1.75 each on average; S2's p orbital along the axis of Vzz holds 1.79 electrons, and the two across it 1.49 each on average; S3's p orbital along the axis of Vzz holds 1.38 electrons, and the two across it 1.73 each on average. These counts move charge from anions to cations, so they compare only between sites with like neighbours, and to about 0.03 electron. In our tests such counts followed large changes of a gradient, but not always those of about 10%.", "Where the asymmetry is near 1, Vzz's sign and axis say little."]}, "run_times": {"this_property": ["r²SCAN+rVV10 single point with electric field gradients (24 atoms, 96 k-points): 17 s on 16 vCPUs (AMD EPYC).", "r²SCAN+rVV10 single point (24 atoms, 96 k-points): 26 s on 16 vCPUs (AMD EPYC).", "Together these used 11 vCPU-minutes."]}}